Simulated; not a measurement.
{"formula": "LaAg2InF8", "space_group": "P2/m", "property": "refractive index and optical absorption", "method": {"name": "r²SCAN by independent particles, moved to HSE06's gap, without excitons, local fields, phonons or spin–orbit coupling", "program": "dft", "known_error": "In our tests on 54 crystals with direct gaps over 1.2 eV, it missed the refractive index measured below the gap by 3% on average, while Abbe numbers were about a quarter too high, and absorption near the edge was often only half the measured."}, "notes": ["r²SCAN misplaces the f levels of La, so the transitions from or to them are unreliable.", "The onsets share the error of HSE06's gap. In our tests on 80 compounds of Cu or Ag, HSE06 missed the measured gap by 0.35 eV on average, and was usually too narrow.", "The remaining notes are on the crystal's structure and ground state.", "r²SCAN puts Cu's and Ag's filled d levels too high, so such a compound's gap is typically 1 to 2 eV too narrow, and can close."], "caution": "Some of these results are doubtful; see the notes after them.", "structure": {"cell": {"a": 3.922, "b": 7.697, "c": 5.825, "beta": 91.8}, "sites": [["Ag", "2i", 0, 0.2724, 0], ["La", "1g", 0.5, 0, 0.5], ["In", "1h", 0.5, 0.5, 0.5], ["F", "2m", 0.0046, 0, 0.7367], ["F", "2n", 0.0265, 0.5, 0.2951], ["F", "4o", 0.4772, 0.2721, 0.7172]], "relaxed_in": "r²SCAN", "starting_structure": "a calculated one from the Alexandria database"}, "values": {"refractive_index_at_long_wavelengths": 1.6, "electronic_permittivity": 2.58, "refractive_index_at_589_nm": 1.62, "birefringence_at_long_wavelengths": 0.008, "birefringence_at_589_nm": 0.008, "abbe_number": 58, "onset_of_direct_absorption_at_1_per_μm_eV": 4.46, "onset_above_band_gap_eV": 0.77, "onset_of_direct_absorption_at_10_per_μm_eV": 6.97, "direct_absorption_at_589_nm_per_μm": 0, "efficiency_of_an_ideal_solar_cell_0.5_μm_thick_by_direct_absorption_percent": 0.0}, "ground_state": {"method": "r²SCAN", "program": "dft", "energy_above_hull_meV_per_atom": 71, "magnetic_order": "none"}, "notes_on_the_results": {"notes": ["Every transition is moved up by 1.52 eV, which makes the least direct gap 3.77 eV, as in HSE06. The band gap in HSE06 is 3.69 eV, and without phonons nothing is absorbed between the two.", "The transition across r²SCAN's least direct gap, at Γ, is forbidden or nearly so: its Kane energy 2|p|²/m is under 0.01 eV. The first transition at that point whose mean Kane energy is 1 eV or more lies 3.05 eV higher.", "Direct absorption that is under 1 per μm, but can still matter in a thick piece, begins at the least direct gap of 3.77 eV.", "Some polarisation reaches 1 per μm at 4.06 eV, and at 5.00 eV all of them do, a spread of 0.95 eV. The first polarisation lies nearly perpendicular to the ab plane and the last along b, 90° apart. In between, the strongest absorption falls back to 1.9 per μm, at 4.62 eV.", "Up to 11 eV, the mean ε₂, smoothed by 0.1 eV, has peaks of 1.1 at 7.7 eV and 2.2 at 9.9 eV.", "Spin–orbit coupling, which is left out, narrows the band gap by 0.09 eV, and may move the onsets by as much."]}, "run_times": {"this_property": ["HSE06 single point with band energies (12 atoms, 72 k-points, bands at 5 k-points): 22 s on 16 vCPUs (AMD EPYC).", "r²SCAN single point with independent-particle optics, 2 runs (12 atoms, 96 k-points): 18 s (1 k-point for the optics, 30 empty bands) and 3.2 min (50 empty bands, k·p interpolation between the k-points) on 4 vCPUs (AMD EPYC).", "Together these used 20 vCPU-minutes."]}}